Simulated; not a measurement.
{"fragment": "MoO2Br2", "formula": "MoO2Br2", "face": "tetragonal MoSi₂(112)", "about": "Part of a network of reactions for the thermal atomic layer deposition of MoSi2 on itself. The slab was cut from the crystal at rev-vdW-DF2's lattice (a = 3.215, c = 7.867 Å), and is 8.3 Å thick, with its lowest 57% of atoms held and Si outermost. In rev-vdW-DF2 it had the lowest surface energy of 19 endings of 9 low-index faces that aren't polar, each in its smallest cell, at chemical potentials midway between those of the film's equilibria with its two neighbouring solids. In rev-vdW-DF2's tests of this slab with Cl, CO and an adatom, a finer k-mesh than the energies' moved an energy of adsorption by up to 0.02 eV (1.8%), a wider cell (where the site was the same) by 0.03 eV (2.3%), and more held layers by 0.09 eV (7.4%), where the percentages are of those energies' mean size. Its outer atoms shift off their symmetric places, in patterns that lie within 0.02 eV a cell of one another. The film is taken to be this form of the crystal, though it may grow in another, or be amorphous.", "method": "Plane-wave PAW DFT. rev-vdW-DF2 made the structures and vibrations, from starts that learned potentials proposed, and r²SCAN+rVV10, optB88-vdW and RPBE are single points on those structures. optB88-vdW is close kin to rev-vdW-DF2, so their agreement shows little, and RPBE has no dispersion, so it binds large fragments too weakly. A star marks what is adsorbed. Each fragment is alone in its cell on a clean face, where a film that grows is crowded and rough. Energies are electronic, with no zero-point energy unless they say so. The slab is Mo24Si60, with its lowest 48 atoms held, in a cell of 1.24 nm² by 25 Å, with a dipole correction. Its k-mesh is 2×2 shifted for structures and 3×3 for energies, which are extrapolated from a Gaussian smearing of 0.2 eV. Each energy had a search for lower electronic states. rev-vdW-DF2's also tested for a magnet, and the other methods have spin only where it found one. Free molecules and solids were relaxed in rev-vdW-DF2 too, in cells and meshes of their own, and each method has one cutoff for them and the slab. Atoms count as bonded within 1.22 times the sum of their covalent radii plus 0.1 Å, and hollows of different stacking aren't told apart. Wavenumbers are with the slab held still, so by the reduced mass the stretch of a bond to one of its atoms is too low, by up to about half where that atom is much the lighter.", "search": "The learned potential PET-MAD relaxed 112 starts, which were made by bringing the free molecule down onto the face, and as that could put its centre on the slab, 72 more that were docked. It then tried 96 changes to the lowest. Another learned potential relaxed 144 more starts. DFT relaxed 5 of the proposed structures.", "known_errors": ["Against 9 binding energies of H, O and small molecules on Ru, Rh and Ir, derived from measurements, the mean absolute error was 0.33 eV (29% of the mean size) in rev-vdW-DF2, 0.49 (43%) in r²SCAN+rVV10, 0.33 (29%) in optB88-vdW and 0.29 (25%) in RPBE. In rev-vdW-DF2, all of them were too strong. RPBE's error is mostly that of NH₃ and two alkanes, which it binds too weakly or not at all. In rev-vdW-DF2, 7 differences between them of over 0.2 eV (0.61 on average) were 25% off, and 100% had the right sign. So rev-vdW-DF2 missed our pass mark (0.2 eV and 25%, with differences under 50% off and 85% right in sign). Trends between faces are barely tested. No measured case had a halogen, a precursor or a large ligand, or was on Mo or a compound.", "In all 26 whole reactions that were checked against tabulated enthalpies (of metal halides, carbonyls and RuO₄), all four methods put the way from the gaseous precursor to the film too far uphill, by a mean 1.6 to 1.9 eV a molecule (47% to 57% of the mean size). Their spread doesn't show this error, and how it's shared among the steps is unknown.", "A random 75 early fragments were searched again, about three times as hard and from another seed. In rev-vdW-DF2 that found a state over 0.1 eV lower (3% of a mean formation energy) in 6 of them, by at most 0.8 eV. The larger ones among them had had about 50 to 65 starts on PET-MAD, where later ones have 112."], "first_starts_that_became_something_else_on_PET-MAD": {"MoO2Br* + Br*": 4}, "adsorption_energy_eV": {"reaction": "MoO2Br2(g) → MoO2Br2*", "rev-vdW-DF2": -3.04, "r²SCAN+rVV10": -3.33, "optB88-vdW": -3.1, "RPBE": -1.43, "range": "1.90 eV, 70% of their mean size (0.29 eV without RPBE)", "signs": "agree"}, "formation_energy_eV": {"reaction": "Mo(solid) + 2 HBr(g) + 2 H2O(g) → MoO2Br2* + 3 H2(g)", "rev-vdW-DF2": -3.67, "r²SCAN+rVV10": -3.8, "optB88-vdW": -4.07, "RPBE": -2.31, "range": "1.76 eV, 51% of their mean size (0.40 eV without RPBE)", "signs": "agree"}, "desorption": {"about": "Whole, by detailed balance with an ideal gas, assuming that every collision sticks with no barrier, on 15 sites a nm². It may react sooner. The adsorbate's atoms vibrate harmonically on a rigid slab, with imaginary modes and those under 50 cm⁻¹ raised to that, which understates the entropy of what is loosely bound.", "°C": [200, 300, 400], "rev-vdW-DF2_zero_point_change_on_adsorbing_eV": 0.02, "free_energy_of_adsorption_at_10_Pa_eV": {"rev-vdW-DF2": [-1.61, -1.32, -1.04], "r²SCAN+rVV10": [-1.9, -1.62, -1.33], "optB88-vdW": [-1.66, -1.38, -1.09], "RPBE": [0.0, 0.29, 0.57]}, "log10_rate_constant_per_s": {"rev-vdW-DF2": [-13.5, -8.0, -4.2], "r²SCAN+rVV10": [-16.6, -10.6, -6.4], "optB88-vdW": [-14.1, -8.5, -4.6], "RPBE": [3.7, 6.2, 7.9], "range": [20.3, 16.8, 14.3], "range_without_RPBE": [3.1, 2.6, 2.2]}}, "in_rev-vdW-DF2": {"bonded": "Mo to 1 Mo and 3 Si; Br to 1 Si; O to 1 Si (×2)", "bonds_to_the_slab_Å": {"Mo1–Mo(s)": [2.48], "Mo1–Si(s)": [2.71, 2.79, 3.07], "Br3–Si(s)": [2.89], "O4–Si(s)": [1.68], "O5–Si(s)": [1.66]}, "own_bonds_Å": {"Mo1–Br2": 2.48, "Mo1–Br3": 2.54, "Mo1–O4": 1.95, "Mo1–O5": 1.97}, "bader_charge_e": -1.99, "bader_charges_e": {"Mo1": 1.47, "Br2": -0.41, "Br3": -0.42, "O4": -1.31, "O5": -1.32}, "work_function_eV": {"clean": 4.58, "with_it": 5.17}, "d_band_centre_of_the_bonded_atoms_when_clean_eV": -0.28, "largest_move_of_a_slab_atom_Å": 0.36, "wavenumbers_cm-1": "50 53 60 67 72 157 166 218 232 252 259 489 502 623 650", "poses_and_their_eV_above_it_on_the_structures_mesh": [["Mo to 1 Mo and 3 Si; Br to 1 Si; O to 1 Si (×2)", 0.0], ["Mo to 1 Mo and 4 Si; Br to 1 Si; O to 1 Si; O to 2 Si", 0.08]], "structure_Å": "Mo1 0.00 0.00 1.42; Br2 -1.63 1.58 2.40; Br3 1.67 -1.75 2.23; O4 1.51 1.19 1.75; O5 -1.28 -1.46 1.74; Mo(s) 0.04 -0.09 -1.05; Si(s) -0.81 2.29 -0.46; Si(s) -1.45 -1.89 0.14; Si(s) 2.12 1.33 0.19; Si(s) 2.50 -1.00 -0.44"}, "doubts": ["Some of these results are doubtful; see the notes after them."], "notes_on_the_results": {"doubts": ["In DFT 3 of its 5 starts didn't stay whole, and the lowest of those became MoO2* + 2 Br*, so this minimum may be a high and short-lived one, whose energy is no guide to how strongly the face binds it."]}, "run_times": ["a search for a fragment's poses with the learned potential PET-MAD (89 atoms): 1,101 s on 16 vCPUs (AMD EPYC).", "relaxations with a learned potential, and not DFT (89 atoms): 13 s on one shared H100.", "rev-vdW-DF2 relaxation of a slab, 6 runs (84 to 89 atoms): 23 to 464 s each on 16 vCPUs (AMD EPYC).", "rev-vdW-DF2 single point on a slab, with a search for lower electronic states, 4 runs (84 to 89 atoms): 16 to 324 s each on 16 vCPUs (AMD EPYC).", "r²SCAN+rVV10 single point on a slab, with a search for lower electronic states, 2 runs (84 to 89 atoms): 92 to 178 s each on 16 vCPUs (AMD EPYC).", "optB88-vdW single point on a slab, with a search for lower electronic states, 2 runs (84 to 89 atoms): 29 to 55 s each on 16 vCPUs (AMD EPYC).", "RPBE single point on a slab, with a search for lower electronic states, 2 runs (84 to 89 atoms): 41 to 48 s each on 16 vCPUs (AMD EPYC).", "rev-vdW-DF2 force constants of an adsorbate by finite differences in the DFT code (89 atoms): 533 s on 16 vCPUs (AMD EPYC)."]}